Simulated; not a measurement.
{"formula": "Na6HCl5", "space_group": "C2/m", "property": "refractive index and optical absorption", "method": {"name": "r²SCAN by independent particles, moved to HSE06's gap, without excitons, local fields, phonons or spin–orbit coupling", "program": "dft", "known_error": "In our tests on 54 crystals with direct gaps over 1.2 eV, it missed the refractive index measured below the gap by 3% on average, while Abbe numbers were about a quarter too high, and absorption near the edge was often only half the measured."}, "notes": ["The onsets rest on HSE06's gap, which is too narrow in such halides, and leave out excitons, which lower a real edge and so take back part of that error. In our tests on five, that gap lay from 1.5 eV under the measured edge of absorption to 0.3 above it.", "Coordinates of k are in the reciprocal axes of the conventional cell.", "The remaining notes are on the crystal's structure and ground state.", "The gap in r²SCAN is typically 20 to 30% too narrow, by our tests."], "structure": {"cell": {"a": 6.765, "b": 11.719, "c": 6.756, "beta": 109.48}, "sites": [["Na", "4i", 0.2362, 0, 0.7604], ["Na", "8j", 0.2399, 0.1589, 0.2425], ["H", "2a", 0, 0, 0], ["Cl", "2d", 0, 0.5, 0.5], ["Cl", "4g", 0, 0.3332, 0], ["Cl", "4h", 0, 0.1676, 0.5]], "relaxed_in": "r²SCAN", "starting_structure": "a calculated one from the Alexandria database"}, "values": {"refractive_index_at_long_wavelengths": 1.59, "electronic_permittivity": 2.53, "refractive_index_at_589_nm": 1.61, "birefringence_at_long_wavelengths": 0.0, "birefringence_at_589_nm": 0.0, "abbe_number": 39, "onset_of_direct_absorption_at_1_per_μm_eV": 6.07, "onset_above_band_gap_eV": 0.2, "onset_of_direct_absorption_at_10_per_μm_eV": 6.11, "direct_absorption_at_589_nm_per_μm": 0, "efficiency_of_an_ideal_solar_cell_0.5_μm_thick_by_direct_absorption_percent": 0.0}, "ground_state": {"method": "r²SCAN", "program": "dft", "energy_above_hull_meV_per_atom": 21, "magnetic_order": "none"}, "notes_on_the_results": {"notes": ["Every transition is moved up by 0.53 eV, which makes the least direct gap 6.07 eV, as in HSE06. The band gap in HSE06 is 5.87 eV, and without phonons nothing is absorbed between the two.", "The transition across r²SCAN's least direct gap, at a point near k = (0, 0.6, 0), is allowed: its Kane energy 2|p|²/m is 1.76 eV, as a mean over polarisations.", "The polarisations' onsets lie close together: their spread, from where one reaches 1 per μm to where all do, is 0.04 eV.", "Up to 13 eV, the mean ε₂, smoothed by 0.1 eV, has peaks of 1.8 at 6.3 eV, 2.2 at 7.5 eV, 4.2 at 10.4 eV and 3.5 at 12.2 eV."]}, "run_times": {"this_property": ["HSE06 single point with band energies (12 atoms, 3×3×3 k-mesh, bands at 7 k-points): 13 s on 16 vCPUs (Intel Xeon).", "r²SCAN single point with independent-particle optics (12 atoms, 4×4×4 k-mesh, 97 bands, k·p interpolation between the k-points): 51 s on 4 vCPUs (Intel Xeon).", "r²SCAN single point with independent-particle optics (12 atoms, 4×4×4 k-mesh, 1 k-point for the optics, 32 empty bands): 17 s on 4 vCPUs (Intel Xeon).", "Together these used 8.0 vCPU-minutes."]}}